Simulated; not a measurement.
{"formula": "Rb2HgZn3F12", "space_group": "P2_1/m", "property": "magnetic ground state among collinear orders", "method": {"name": "r²SCAN", "program": "dft", "known_error": "On oxides and halides that come out as metals without a U in our tests, it told rightly whether a magnet has a net moment or is an antiferromagnet in 25 of 44, and gave moments to 32 of 38 that have no magnetic order. Its competing phases and elements may have used any of our builds. Put on one zero, their energies agreed within 0.13 meV per atom in nine of ten, but about one magnetic run in fifty ended in another state."}, "notes": ["The moments are spins alone, and a site's is that within a sphere whose radius is about 0.4 of its atom's shortest bond.", "A label such as Zn3 counts that element's sites, in the structure's order.", "The values with spin–orbit coupling rest on a further run, with no atom moved and the spins started along c. All the others leave it out.", "Without a U, r²SCAN can turn an insulating oxide or halide with moments into a metal.", "r²SCAN can give a metal moments that are too large, or that the real one lacks, and can choose the wrong order."], "caution": "Some of these results are doubtful; see the notes after them.", "structure": {"cell": {"a": 7.193, "b": 7.365, "c": 10.202, "beta": 91.15}, "sites": [["Rb", "2e", 0.006, 0.25, 0.3614], ["Rb", "2e", 0.4937, 0.25, 0.132], ["Hg", "2e", 0.7182, 0.25, 0.7817], ["Zn", "2a", 0, 0, 0], ["Zn", "2d", 0.5, 0, 0.5], ["Zn", "2e", 0.188, 0.25, 0.7183], ["F", "2e", 0.0452, 0.25, 0.0589], ["F", "2e", 0.4016, 0.25, 0.8297], ["F", "2e", 0.5535, 0.25, 0.4549], ["F", "2e", 0.9557, 0.25, 0.6252], ["F", "4f", 0.0762, 0.0517, 0.8238], ["F", "4f", 0.2674, 0.5587, 0.0593], ["F", "4f", 0.2799, 0.0613, 0.5976], ["F", "4f", 0.3409, 0.5109, 0.3331]], "relaxed_in": "r²SCAN", "starting_structure": "a calculated one from the Alexandria database"}, "values": {"magnetic_order": "ferromagnetic", "kind_of_order_is_decided_in_this_method": true, "net_moment_μB_per_formula_unit": 2.0, "magnetisation_T": 0.086, "site_moments_μB": {"Hg": 0.25, "Zn3": 0.19, "Zn2": 0.15, "Zn1": 0.12, "F7": 0.1, "F5": 0.08, "F1": 0.08, "F3": 0.1, "F6": 0.14, "F8": 0.14, "F2": 0.11, "F4": 0.12}, "spin_polarisation_at_fermi_level_percent": -94, "whole_band_gap_of_the_insulating_spin_eV": 4.26, "with_spin_orbit": {"sizes_of_spin_moments_μB": {"Hg": 0.25, "Zn": 0.15}, "net_spin_moment_μB_per_formula_unit": 1.96}, "without_it_on_the_same_k_points": {"sizes_of_spin_moments_μB": {"Hg": 0.24, "Zn": 0.16}, "net_spin_moment_μB_per_formula_unit": 2.0}}, "ground_state": {"method": "r²SCAN", "program": "dft", "energy_above_hull_meV_per_atom": 10}, "notes_on_the_results": {"notes": ["By their coarse meshes of k-points, the list's energies can be several meV off.", "The runs in the list of orders had another structure, spin state or filling of the orbitals than the ground state, so their energies don't measure the coupling of its spins.", "The polarisation is averaged over about 0.1 eV, and is negative since it favours the minority spin.", "The crystal's relaxation began in space group R-3m with 18 atoms in the primitive cell, and didn't keep that symmetry.", "The pairs that F bridges at over 140° are Zn–F–Zn at 3.69 Å (140 to 144°).", "This is the lowest state found from 15 collinear starts. The list's distances and energies, per Hg or Zn atom, are from rougher runs with fewer k-points, on one structure from earlier in the search, far from the final one. With the two compared states relaxed and with the full k-points, the best other state lies 5.1 meV per Hg or Zn atom higher. The list leaves out further states, from +8.8 up.", "Parallel spins gain 45 meV per Hg or Zn atom on leaving the crystal's symmetry, under which the electrons share a degenerate level's orbitals equally. That comes from filling some of those orbitals rather than others, together with the distortion, and mostly from the filling if the atoms hardly move.", "The ground state's Fermi level lies about 0.5 eV below a gap of about 3.7 eV, with 4 holes between them for every 36 atoms. It is a half-metal, with its gap in the majority spin. The polarisation's average reaches an edge of that gap, so the polarisation isn't a half-metal's 100% in the other spin, and the crystal may only be near one."]}}